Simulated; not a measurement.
{"formula": "RbUO3Br", "space_group": "P2_1/m", "property": "relaxed structure and formation energy", "method": {"name": "r²SCAN", "program": "dft", "known_error": "On compounds of Pa to Cm in our tests, with or without rVV10, it missed over 50 measured formation enthalpies by 0.07 to 0.08 eV per atom and 147 volumes by 2.2% on average. Its competing phases and elements may have used any of our builds. Put on one zero, their energies agreed within 0.13 meV per atom in nine of ten, but about one magnetic run in fifty ended in another state."}, "notes": ["A learned potential took the relaxation's first steps, and DFT finished it. No distortion of lower symmetry was looked for, except any that an order of spins or orbitals brings, so the crystal may be unstable against one.", "The values with spin–orbit coupling rest on a further run, with no atom moved. All the others leave it out. With Pa to Cm we haven't tested the coupling's effect on the formation energy against measurement, and it can differ much between functionals and between programs.", "The hull is built from a list of measured and predicted phases of these elements, in the same method. Most of those were relaxed by a learned potential and then loosely by DFT, which in a few left the potential's cell as it was.", "In our tests the cohesive energies of Th to Cm missed by up to 1 eV per atom.", "A label such as O1 counts that element's sites, in the structure's order.", "The formation energy is relative to bcc Rb, α-U, O₂ molecules and solid Br₂.", "Our list of phases has no other structure of this formula, so none was compared.", "Uranium has no stable isotope, so this crystal is radioactive.", "Where empty 5f levels set the gap, that in r²SCAN can be far narrower than a hybrid functional's, and we haven't tested it against measurement.", "With spin–orbit coupling a gap in r²SCAN is usually too narrow, so it needn't be nearer the real one than the gap without."], "structure": {"cell": {"a": 7.366, "b": 4.17, "c": 9.058, "beta": 104.08}, "sites": [["Rb", "2e", 0.1319, 0.25, 0.2419], ["U", "2e", 0.3943, 0.25, 0.8331], ["O", "2e", 0.1645, 0.25, 0.8765], ["O", "2e", 0.548, 0.25, 0.0823], ["O", "2e", 0.6148, 0.25, 0.7777], ["Br", "2e", 0.7575, 0.25, 0.4224]], "relaxed_in": "r²SCAN", "before_relaxation": {"source": "a calculated one, made by putting other elements into a structure from the Materials Project or the Crystallography Open Database and relaxing it with the learned potential PET-OMat", "space_group": "P2_1/m", "cell": {"a": 7.491, "b": 4.189, "c": 9.276, "beta": 104.8}, "sites": [["Rb", "2e", 0.1328, 0.25, 0.242], ["U", "2e", 0.3943, 0.25, 0.8359], ["O", "2e", 0.1641, 0.25, 0.876], ["O", "2e", 0.5479, 0.25, 0.0799], ["O", "2e", 0.6116, 0.25, 0.777], ["Br", "2e", 0.7616, 0.25, 0.4136]]}}, "values": {"formation_energy_eV_per_atom": -2.841, "energy_above_hull_meV_per_atom": 0, "cohesive_energy_eV_per_atom": 5.52, "band_gap_eV": 2.11, "gap_is_direct": true, "least_direct_gap_eV": 2.11, "density_g_per_cm3": 5.55, "volume_Å3_per_atom": 22.49, "magnetic_order": "none", "formation_energy_with_spin_orbit_eV_per_atom": -2.862, "band_gap_with_spin_orbit_eV": 1.63, "least_direct_gap_with_spin_orbit_eV": 1.63, "dimensions_of_bonding": 3, "is_polar": false, "nearest_neighbours_Å": {"U–O": 1.81, "Rb–O": 2.83, "O–Br": 3.09}, "neighbours": {"Rb": "5 O (2 at 2.83, 2 at 3.02 and 1 at 3.38 Å) and 3 Br (1 at 3.53 and 2 at 3.61 Å) [1 more O at 3.69 Å]", "U": "5 O (2 at 1.81 to 1.83 and 3 at 2.23 to 2.27 Å, the nearest two 176° apart) and 2 Br at 3.11 Å [distorted UO₅Br₂ pentagonal bipyramid]", "O1": "1 U at 1.83 Å and 3 Rb (2 at 3.02 and 1 at 3.38 Å)", "O2": "3 U (2 at 2.23 and 1 at 2.27 Å)", "O3": "1 U at 1.81 Å and 2 Rb at 2.83 Å", "Br": "1 O at 3.09 Å, 2 U at 3.11 Å and 3 Rb (1 at 3.53 and 2 at 3.61 Å)"}, "shortest_distances_of_other_pairs_Å": {"U–U": 3.69}, "lowest_mixture_of_other_formulas": [{"formula": "UO3", "space_group": "I4/mmm", "share_of_atoms": 0.667, "formation_energy_eV_per_atom": -3.24, "structure_is_from": "our own calculations"}, {"formula": "RbBr", "space_group": "Fm-3m", "share_of_atoms": 0.333, "formation_energy_eV_per_atom": -1.989, "structure_is_from": "the Materials Project"}], "energy_above_that_mixture_meV_per_atom": -18}, "notes_on_the_results": {"notes": ["Through its 5 O and 2 Br, U shares edges with 4 U. That count leaves out Rb.", "The relaxed crystal is itself among the listed phases, one from our own calculations.", "No moments survive from a start with parallel spins.", "The band gap is direct, at the zone-boundary point k = (0, 0, 0.5). The conduction bands are as low at the zone-boundary point k = (0.5, 0, −0.5), to within 0.01 eV. Here k is in the reciprocal axes of the conventional cell."]}, "run_times": {"relaxation_and_ground_state": ["The learned potential PET-OMat, first guess at the structure, which DFT may not use (12 atoms): 7 s on 4 vCPUs (Intel Xeon).", "r²SCAN single point, 3 runs (12 atoms): from 11 s (24 k-points) to 18 s (36 k-points, spin-polarised) on 4 vCPUs, summing to 46 s.", "r²SCAN relaxation (12 atoms, 36 k-points, 9 steps): 1.7 min on 4 vCPUs (Intel Xeon Platinum 8488C).", "r²SCAN single point with band energies (12 atoms, 36 k-points, bands at 97 k-points): 25 s on 4 vCPUs (Intel Xeon Platinum 8488C).", "r²SCAN single point with band energies (12 atoms, 36 k-points, bands at 21 k-points): 6 s on 16 vCPUs (Intel Xeon).", "r²SCAN+SOC single point with band energies (12 atoms, 24 k-points, bands at 13 k-points): 25 s on 4 vCPUs (Intel Xeon 6975P-C).", "r²SCAN+SOC single point with band energies (12 atoms, 24 k-points, with a search for the band edges over many further k-points): 3 s on one H100 GPU.", "Together these used 15 vCPU-minutes and 3 s of an H100."]}}